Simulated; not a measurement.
{"title": "Diffusion of Al through TiSi₂, by Si vacancies", "series": ["Al in silicides, on a non-metal's site", "Guests in TiSi₂, on the Si site"], "method": "Plane-wave PAW DFT in our DFT code, in a neutral periodic cell of the ideal crystal, of fixed size, at 0 K, with no zero-point energy or spin–orbit coupling. The learned potential PET-OMat-S 1.0 proposed starting structures, and gives none of the values. r²SCAN relaxed them with quicker settings: a 2×2×2 k-mesh, a smearing of 0.2 eV, coarser grids, larger cores for a host's late metals, and plane waves that fade out around 390 eV. r²SCAN's energies are single points at those structures, on a 6×6×5 mesh (interpolated from a coarser one) with that cutoff at 390 eV and a search for lower electronic and magnetic states, and are extrapolated from a smearing of 0.1 eV to none. PBEsol, RPBE and optB86b-vdW gave single points on the coarse mesh, with spin only where r²SCAN has moments and with those structures stretched to each one's own lattice, and take r²SCAN's correction for the mesh.", "search": "The potential found 30 forms and tried 80 paths between them. r²SCAN then made 19 relaxations, screened the saddles that could matter by single points, and made 15 climbing-image elastic bands, from bent starts. No saddle's vibrations were calculated. The search allows one vacancy, within 5.5 Å of the guest, and at most one host atom on a wrong site, so it leaves out clusters of vacancies. This is diffusion through the perfect lattice, while in a real film grain boundaries are often much faster.", "definitions": "The migration barrier is the highest saddle of the lowest path found on which the guest can travel without end, over the defect's lowest form. The pair has to travel as a whole, so the vacancy must also get round the guest, or leave it and come back. A binding energy is positive where the two attract. The activation energies are the highest saddle over the lone guest on its site, with and without the cost of making the vacancy, and hold at low temperature while few guests are paired. But where a vacancy costs less than the binding energy, most guests on these sites are paired in equilibrium, so the one with equilibrium vacancies counts from the pair, and equals the migration barrier. Clusters aren't allowed for. A guest that prefers another sort of site has to pay that difference too. A removed host atom goes to a reservoir at either of two limits. Each is where the host meets that pure element (hexagonal close-packed Ti; diamond-cubic Si) or, if that comes first, where the other element's vacancies cost nothing. Each method has its own limits, which are named as in r²SCAN. These are outer bounds, which ignore antisites, the host's other compounds and any that the guest would form. A relaxation volume is by how much the defect would swell the crystal at a fixed shape (which the bulk modulus also assumes), and directions are on the conventional cell's three axes.", "known_errors": "Against measurements, the main method's activation energies with equilibrium vacancies, taken at a pure element's chemical potential or midway between the two and not at these records' narrower limits, were 51% off on average (2.25 eV, and at worst 101% too high, for Mo in MoSi₂) for 10 cases in TiC, ZrC, NbC, NiAl, MoSi₂, TiSi₂, CoSi₂ and TiN, and 9 were too high. That misses our mark for the values. The other functionals erred alike. The cell's size and the search's limits explain a part. The rest, which wasn't tested, is probably that real samples are off stoichiometry, and diffuse by clusters of defects or along boundaries. So diffusion in a real film may be many decades faster. The barrier wasn't checked apart from the other terms. In tests, a final mesh 1.6 times as dense moved 9 barriers by 0.01 eV on average (0.4% of their size, and 0.03 eV at most), and 21 vacancies' formation energies by 0.03 eV on average (1.4% of their size, and 0.13 eV at most). Cells of twice the size moved 14 barriers by 0.09 eV on average (3.0% of their size, and 0.39 eV at most), and 12 vacancies' formation energies by 0.07 eV on average (2.3% of their size, and 0.29 eV at most). VASP in our DFT code's place moved 7 barriers by 0.01 eV on average (0.3% of their size, and 0.02 eV at most), and 4 vacancies' formation energies by 0.01 eV on average (0.3% of their size, and 0.02 eV at most). The search can miss a lower path or form. Of 53 routes that a test searched again, twice as hard and with other potentials, 4 ended with a saddle or a resting form over 0.1 eV lower, and 2 with one that much higher, by up to 23% of the barrier. Binding energies are less sure in proportion. The denser mesh moved 7 of them by 0.03 eV on average (9% of their size, and 0.06 eV at most), and the larger cells moved 10 by 0.04 eV (10%, and 0.14 eV at most).", "host": {"name": "TiSi₂", "structure": "the C54 phase", "space_group": "Fddd (70)", "r²SCAN lattice constants, Å": [4.779, 8.227, 8.523], "r²SCAN bulk modulus, GPa": 151, "supercell": "96 sites, at least 11.85 Å from their images", "formation energy, eV per atom": {"r²SCAN": -0.53, "PBEsol": -0.67, "RPBE": -0.52, "optB86b-vdW": -0.55}, "r²SCAN mean Bader charges, e": {"Ti": 1.25, "Si": -0.62}, "r²SCAN chemical potentials, in eV from the pure elements'": {"Ti-rich": {"Ti": 0.0, "Si": -0.79}, "Si-rich": {"Ti": -1.59, "Si": 0.0}}}, "values": {"migration barrier, eV": {"r²SCAN": 0.75, "PBEsol": 0.78, "RPBE": 0.69, "optB86b-vdW": 0.69}, "vacancy's formation energy, eV": {"against pure Si": {"r²SCAN": 2.46, "PBEsol": 2.91, "RPBE": 2.34, "optB86b-vdW": 2.54}, "Ti-rich": {"r²SCAN": 1.67, "PBEsol": 1.91, "RPBE": 1.56, "optB86b-vdW": 1.72}, "Si-rich": {"r²SCAN": 2.46, "PBEsol": 2.91, "RPBE": 2.34, "optB86b-vdW": 2.54}}, "activation energy with equilibrium vacancies, eV": {"Ti-rich": {"r²SCAN": 2.39, "PBEsol": 2.62, "RPBE": 2.22, "optB86b-vdW": 2.36}, "Si-rich": {"r²SCAN": 3.18, "PBEsol": 3.63, "RPBE": 2.99, "optB86b-vdW": 3.18}}, "binding energy of the lowest pair, eV": {"r²SCAN": 0.03, "PBEsol": 0.06, "RPBE": 0.04, "optB86b-vdW": 0.05}, "activation energy at a fixed concentration of vacancies, eV": {"r²SCAN": 0.72, "PBEsol": 0.72, "RPBE": 0.65, "optB86b-vdW": 0.64}, "r²SCAN binding energy of a pair 4.89 Å apart, partly with the quicker settings, eV": 0.01, "the path's highest hop that moves the guest": {"in which": "the guest moves 2.41 Å", "its top over the lowest pair, eV": {"r²SCAN": 0.56, "PBEsol": 0.51, "RPBE": 0.49, "optB86b-vdW": 0.48}}, "directions": "That barrier is for travel in all three dimensions.", "agreement": "r²SCAN, PBEsol, RPBE and optB86b-vdW put the migration barrier from 0.69 to 0.78 eV, a spread of 12% of r²SCAN's value."}, "rates": {"about": "Each is log₁₀ of a rate in s⁻¹, as ν exp(−E/kT) with that functional's energy. ν is 4.3 THz, the frequency in a sine-shaped well of the limiting hop's r²SCAN height, length and mass. That leaves out the entropy and the number of equivalent hops, which can add two or more decades, and an error of 0.1 eV is 0.75 decades at 400 °C.", "one pair's passages over the highest saddle": {"100 °C": {"r²SCAN": 2.5, "PBEsol": 2.1, "RPBE": 3.3, "optB86b-vdW": 3.3}, "400 °C": {"r²SCAN": 7.0, "PBEsol": 6.8, "RPBE": 7.5, "optB86b-vdW": 7.5}, "800 °C": {"r²SCAN": 9.1, "PBEsol": 9.0, "RPBE": 9.4, "optB86b-vdW": 9.4}}}, "the lowest form, in r²SCAN": {"form": "The guest is on a site of Si, 0.0 Å from its centre. Empty site: Si (5.3 Å from the guest).", "guest's nearest atoms' distances, Å": {"Si": [2.55, 2.55, 2.73, 2.74, 2.74, 3.13, 3.15, 3.17, 3.18], "Ti": [2.61, 2.61, 2.78, 2.78, 2.83]}, "guest's Bader charge, e": 1.0, "guest's Bader volume, Å³": 9.9, "guest's moment, μB": 0.0, "relaxation volume, Å³": 3.7, "atoms around the guest (x y z from it, Å)": "Si -1.20 0.64 2.15; Si 1.21 0.63 -2.15; Ti 1.22 -0.72 2.19; Ti -1.21 -0.74 -2.19; Si 0.04 2.73 0.03; Si -2.35 -1.41 -0.01; Si 2.35 -1.40 0.02; Ti -2.42 1.37 0.01; Ti 2.42 1.37 0.00; Ti 0.00 -2.83 0.01; Si -1.17 2.01 -2.10; Si 1.18 -2.04 -2.10; Si -1.18 -2.03 2.12; Si 1.18 2.06 2.12"}, "the highest saddle, in r²SCAN": {"on a hop in which": "an atom of Si moves 2.56 Å", "that atom's nearest atoms' distances, Å": {"Ti": [2.45, 2.45], "Si": [2.63, 2.64, 2.66, 2.66]}, "guest's nearest atoms' distances, Å": {"Si": [2.55, 2.55, 2.73, 2.74, 2.75, 3.14, 3.16, 3.16, 3.21], "Ti": [2.61, 2.62, 2.78, 2.8, 2.83]}, "guest's Bader charge, e": 0.98, "guest's Bader volume, Å³": 10.0, "guest's moment, μB": 0.0, "relaxation volume, Å³": 5.2, "atoms around the guest (x y z from it, Å)": "Si 1.22 0.64 -2.14; Si -1.21 0.63 2.16; Ti 1.22 -0.73 2.19; Ti -1.21 -0.74 -2.20; Si -2.34 -1.41 -0.01; Si 2.35 -1.41 0.01; Si 0.02 2.75 0.03; Ti -2.42 1.37 0.02; Ti 2.42 1.40 0.02; Ti 0.00 -2.83 0.01; Si -1.16 2.01 -2.11; Si -1.17 -2.03 2.12; Si 1.18 -2.04 -2.11; Si 1.20 2.05 2.16"}, "path": {"about": "Energies here are r²SCAN's with the quicker settings, over form A, which is the lowest with the final ones. These hops can be repeated without end, and each round advances the guest by 2.44 Å along [1 0 -1] on average.", "forms": {"A": {"energy, eV": 0.0, "form": "The guest is on a site of Si, 0.0 Å from its centre. Empty site: Si (5.3 Å from the guest)."}, "B": {"energy, eV": -0.03, "form": "The guest is on a site of Si, 0.06 Å from its centre. Empty site: Si (2.5 Å from the guest)."}, "C": {"energy, eV": 0.13, "form": "The guest is on a site of Si, 0.02 Å from its centre. Empty site: Si (3.2 Å from the guest)."}, "D": {"energy, eV": 0.02, "form": "The guest is on a site of Si, 0.01 Å from its centre. Empty site: Si (4.8 Å from the guest)."}, "E": {"energy, eV": 0.02, "form": "The guest is on a site of Si, 0.15 Å from its centre. Empty site: Si (2.5 Å from the guest)."}}, "hops": [{"from": "B", "to": "C", "in which": "an atom of Si moves 2.58 Å", "top, eV": 0.46}, {"from": "C", "to": "A", "in which": "an atom of Si moves 2.6 Å", "top, eV": 0.37}, {"from": "A", "to": "D", "in which": "an atom of Si moves 2.56 Å", "top, eV": 0.72}, {"from": "D", "to": "E", "in which": "an atom of Si moves 2.65 Å", "top, eV": 0.39}, {"from": "E", "to": "D", "in which": "an atom of Si moves 2.65 Å", "top, eV": 0.39}, {"from": "D", "to": "A", "in which": "an atom of Si moves 2.56 Å", "top, eV": 0.72}, {"from": "A", "to": "C", "in which": "an atom of Si moves 2.6 Å", "top, eV": 0.37}, {"from": "C", "to": "B", "in which": "an atom of Si moves 2.58 Å", "top, eV": 0.46}, {"from": "B", "to": "B", "in which": "the guest moves 2.41 Å", "top, eV": 0.5}]}, "run_times": ["r²SCAN relaxation of the perfect supercell, in our DFT code (96 atoms): 31 s on 16 vCPUs (AMD EPYC).", "r²SCAN single points at the full cutoff, on the fine mesh with a search for lower electronic states, and on the coarse mesh, in our DFT code, 11 runs (95 to 96 atoms): 367 to 640 s each on 16 vCPUs (AMD EPYC, Intel Xeon).", "single points in PBEsol, RPBE, optB86b-vdW, in our DFT code, 4 runs (95 to 96 atoms): 45 to 679 s each on 8 vCPUs (AMD EPYC).", "relaxations of a reference crystal or molecule in each functional, in our DFT code, 8 runs (2 to 8 atoms): 5 to 85 s each on 8 vCPUs (AMD EPYC).", "a search for forms and paths with the learned potential PET-OMat-S 1.0, which only proposes structures (95 atoms): 356 s on 8 vCPUs (AMD EPYC).", "a stretch of the search for the lowest path, which is many r²SCAN relaxations and elastic bands, in our DFT code, 2 runs (95 atoms): 325 to 2,785 s each on 16 vCPUs (AMD EPYC).", "a search for single sites' forms with the learned potential PET-OMat-S 1.0, which only proposes structures, 2 runs (95 to 96 atoms): 34 to 204 s each on 4 vCPUs (AMD EPYC, Intel Xeon).", "r²SCAN relaxations of one site, in our DFT code, 2 runs (95 to 96 atoms): 39 to 213 s each on 8 vCPUs (AMD EPYC)."]}